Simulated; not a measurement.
{"formula": "CuMnWO6", "space_group": "P4_2nm", "property": "relaxed structure and formation energy", "method": {"name": "r²SCAN+U (U = 1.7 eV on Mn and 3 eV on W)", "program": "dft", "known_error": "On oxides and halides with a U in our tests, it missed measured formation enthalpies by 0.03 eV per atom and volumes by 1% on average. Its competing phases and elements may have used any of our builds. Put on one zero, their energies agreed within 0.13 meV per atom in nine of ten, but about one magnetic run in fifty ended in another state."}, "notes": ["A learned potential took the relaxation's first steps, and DFT finished it. No distortion of lower symmetry was looked for, except any that an order of spins or orbitals brings, so the crystal may be unstable against one.", "The values with spin–orbit coupling rest on a further run, with no atom moved and the spins started along c. All the others leave it out.", "The hull is built from a list of measured and predicted phases of these elements, in the same method. Most of those were relaxed by a learned potential and then loosely by DFT, which in a few left the potential's cell as it was.", "The energies of the metals with a U, and of O₂, F₂ and Cl₂, each have a shift that is fitted to measured formation enthalpies.", "A label such as O1 counts that element's sites, in the structure's order.", "The formation energy is relative to fcc Cu, Mn's fitted energy, W's fitted energy and O₂'s fitted energy.", "Our list of phases has no other structure of this formula, so none was compared.", "r²SCAN binds monovalent Cu in oxides too weakly against divalent Cu and the metal, by about 0.1 eV for each Cu atom in our test against measurement. So it makes Cu₂O unstable against CuO and Cu, though the real one is stable.", "The formation energy isn't corrected for spin–orbit coupling.", "r²SCAN+U can choose the wrong magnetic order, or give one to a crystal that really has none."], "caution": "Some of these results are doubtful; see the notes after them.", "structure": {"cell": {"a": 4.594, "c": 8.765}, "sites": [["Cu", "2a", 0, 0, 0], ["Mn", "2a", 0, 0, 0.331], ["W", "2a", 0, 0, 0.6667], ["O", "4c", 0.1847, 0.1847, 0.4968], ["O", "4c", 0.201, 0.201, 0.1705], ["O", "4c", 0.206, 0.206, 0.8218]], "relaxed_in": "r²SCAN+U (U = 1.7 eV on Mn and 3 eV on W)", "before_relaxation": {"source": "a calculated one from the Alexandria database", "space_group": "P4_2nm", "cell": {"a": 4.665, "c": 8.95}, "sites": [["Cu", "2a", 0, 0, 0], ["Mn", "2a", 0, 0, 0.3305], ["W", "2a", 0, 0, 0.6677], ["O", "4c", 0.1864, 0.1864, 0.4988], ["O", "4c", 0.2003, 0.2003, 0.1713], ["O", "4c", 0.2043, 0.2043, 0.8233]]}}, "values": {"formation_energy_eV_per_atom": -1.721, "energy_above_hull_meV_per_atom": 56, "band_gap_eV": 0.14, "gap_is_direct": false, "least_direct_gap_eV": 0.24, "density_g_per_cm3": 7.15, "volume_Å3_per_atom": 10.28, "magnetic_order": "ferrimagnetic", "kind_of_order_is_decided_in_this_method": true, "net_moment_μB_per_formula_unit": 2.0, "band_gap_with_spin_orbit_eV": 0.13, "dimensions_of_bonding": 3, "is_polar": true, "nearest_neighbours_Å": {"Mn–O": 1.89, "W–O": 1.91, "Cu–O": 1.98}, "neighbours": {"Cu": "6 O (2 at 1.98, 2 at 2.05 and 2 at 2.06 Å) [CuO₆ octahedron, angles 81 to 98°]", "Mn": "6 O (2 at 1.89, 2 at 1.91 and 2 at 1.92 Å) [MnO₆ octahedron, angles 79 to 98°]", "W": "6 O (4 at 1.91 and 2 at 1.94 Å) [WO₆ octahedron, angles 78 to 97°]", "O1": "1 Mn at 1.89 Å, 1 W at 1.91 Å and 1 Cu at 2.05 Å", "O2": "1 Mn at 1.92 Å, 1 W at 1.94 Å and 1 Cu at 1.98 Å", "O3": "1 W at 1.91 Å, 1 Mn at 1.91 Å and 1 Cu at 2.06 Å"}, "shortest_distances_of_other_pairs_Å": {"Cu–Mn": 2.9, "Cu–W": 2.92, "Mn–W": 2.94}, "lowest_mixture_of_other_formulas": [{"formula": "WO3", "space_group": "Pbcn", "share_of_atoms": 0.444, "formation_energy_eV_per_atom": -2.2, "structure_is_from": "the Materials Project"}, {"formula": "MnO2", "space_group": "P4_2/mnm", "share_of_atoms": 0.333, "formation_energy_eV_per_atom": -1.836, "structure_is_from": "the Materials Project"}, {"formula": "CuO", "space_group": "C2/c", "share_of_atoms": 0.222, "formation_energy_eV_per_atom": -0.845, "structure_is_from": "the Materials Project"}], "energy_above_that_mixture_meV_per_atom": 56}, "notes_on_the_results": {"notes": ["Through its 6 O, Cu shares edges with 1 Mn and 1 W, and corners with 4 Mn and 4 W. Through its 6 O, Mn shares edges with 1 Cu and 1 W, and corners with 4 Cu and 4 W. Through its 6 O, W shares edges with 1 Cu and 1 Mn, and corners with 4 Cu and 4 Mn.", "Occupations of the d shells' natural orbitals, out of 1 for each spin, with U = 1.7 eV on Mn and 3 eV on W: Mn, majority 0.99 × 3, 0.54, 0.49 and minority 0.30, 0.28, 0.13, 0.12, 0.10; W, majority 0.39 × 2, 0.36 × 2, 0.35 and minority 0.39, 0.38, 0.33 × 2, 0.27.", "The electrons with a U may settle in several states, and this is the lowest that a search found in this cell.", "The band gap is indirect, from a point near k = (0.5, 0.27, 0.49) to a point near k = (0.17, 0.17, 0). Both edges of the gap belong to the majority spin. The least direct gap within one spin lies at a point near k = (0.33, 0, 0). Here k is in the reciprocal axes of the conventional cell.", "Spin–orbit coupling changes the gap by at most a third, and on average narrows the direct gaps by under a third of the least one, so the bands are taken not to be inverted by it.", "The crystal has moments on Cu, which has no U, and in our tests on such compounds so narrow a gap in r²SCAN+U was typically a seventh of HSE06's."]}, "run_times": {"relaxation_and_ground_state": ["The learned potential PET-OMat, first guess at the structure, which DFT may not use (18 atoms): 13 s on 4 vCPUs (Intel Xeon).", "r²SCAN+U single point, 23 runs (18 atoms): from 15 s (36 k-points, spin-polarised, light settings) to 49 s (192 k-points, spin-polarised) on 4 vCPUs (AMD EPYC), summing to 10 min.", "r²SCAN+U single point, 15 runs (spin-polarised): from 15 s (18 atoms, 128 k-points, light settings) to 36 s (36 atoms, 64 k-points, light settings) on 16 vCPUs (AMD EPYC), summing to 6.2 min.", "r²SCAN+U search for the lowest filling of the orbitals, 2 runs (18 atoms, 18 k-points, spin-polarised, light settings): 19 to 80 s each on 4 vCPUs (AMD EPYC).", "r²SCAN+U relaxation, 2 runs (18 atoms, spin-polarised): 20 s (100 k-points, 6 steps) and 32 s (192 k-points, 7 steps) on 16 vCPUs (AMD EPYC).", "r²SCAN+U single point with band energies, 3 runs (18 atoms, 192 k-points, spin-polarised): from 18 s (bands at 11 k-points) to 27 s (bands at 76 k-points) on 16 vCPUs (AMD EPYC), summing to 66 s.", "r²SCAN+U single point with band energies (18 atoms, 64 k-points, bands at 18 k-points, spin-polarised): 25 s on 4 vCPUs (AMD EPYC).", "r²SCAN+U+SOC single point with band energies, 2 runs (18 atoms, 64 k-points): 24 s (bands at 18 k-points) and 29 s (with a search for the band edges over many further k-points) on 16 vCPUs (AMD EPYC).", "Together these used 3.3 vCPU-hours."]}}